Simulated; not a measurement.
{"formula": "HfZrAu2", "space_group": "P4mm", "property": "vacancy", "of": {"defect": "Au vacancy", "site": ["Au", "1a", 0, 0, 0.5259], "charge": 0}, "method": {"name": "r²SCAN supercell, relaxed in a fixed cell", "program": "dft", "known_error": "In 25 pure metals the vacancy's energy was 0.3 eV from the measured one on average and up to 1.1 eV off; no alloy or metallic compound was checked, and of magnetic compounds only two oxides, whose O vacancies were 0.3 and 0.9 eV too high."}, "notes": ["It is in a supercell of 48 atoms that repeats every 10.1 Å.", "In the compound the chemical potential of Au is at most its element's, and wherever it is lower, the vacancy costs less by as much.", "An element's sites are numbered in the order in which the structure lists them.", "The values leave out spin–orbit coupling."], "values": {"formation_energy_with_its_atom_put_in_its_element_eV": 1.96, "the_same_with_no_atom_moved_eV": 2.04, "element_as": "fcc Au (space group Fm-3m)", "change_of_net_moment_muB": 0.0}, "structure": {"cell": {"a": 3.516, "c": 6.343}, "sites": [["Hf", "1a", 0, 0, 0], ["Zr", "1b", 0.5, 0.5, 0.2998], ["Au", "1a", 0, 0, 0.5259], ["Au", "1b", 0.5, 0.5, 0.781]], "relaxed_in": "r²SCAN", "starting_structure": "a calculated one from the Open Quantum Materials Database"}, "ground_state": {"method": "r²SCAN", "program": "dft", "energy_above_hull_meV_per_atom": 1, "magnetic_order": "none"}, "notes_on_the_results": {"notes": ["Of the sites that DFT relaxed, the cheapest is Au1.", "Relaxing moves the nearest atoms: 4 Zr by 0.06 Å inwards; 4 Au by 0.02 Å inwards; 2 Hf by 0.02 Å outwards on average.", "A learned potential (PET-OMat) gave DFT its first guesses, and found no other low minimum by pushing the atoms around this vacancy. Also relaxed: Au2, 0.10 eV higher (its largest move is Hf's 0.06 Å)."]}, "run_times": {"this_property": ["The learned potential PET-OMat, relaxations of a supercell with a vacancy (47 atoms, 2 defect positions): 23 s on 16 vCPUs (Intel Xeon).", "r²SCAN relaxation in a fixed cell, 3 runs (18 k-points): from 55 s (47 atoms, 5 steps) to 63 s (48 atoms, 4 steps) on 16 vCPUs (AMD EPYC), summing to 2.9 min.", "r²SCAN single point, 8 runs (47 atoms): from 30 s (18 k-points) to 3.2 min (18 k-points, spin-polarised) on 16 vCPUs, summing to 14 min.", "r²SCAN single point, 2 runs (4 atoms): 8 s (216 k-points) and 14 s (1,728 k-points) on 4 vCPUs (AMD EPYC).", "Together these used 4.7 vCPU-hours.", "Its runs, timed or not, include those on the perfect crystal, but not any shared ones behind its element's energy."]}}